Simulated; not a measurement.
{"formula": "CeMgTl", "space_group": "P-62m", "property": "optical response and colour of a metal", "method": {"name": "r²SCAN", "program": "dft", "known_error": "In our tests on 21 metals, its reflectance near 633 nm missed the measured one by 4 percentage points in the median, but by 19 to 28 in copper, TiN and AuAl₂, and in an earlier test by 38 in VN."}, "notes": ["The spectrum is that of independent particles, without local fields or spin–orbit coupling. The free electrons' damping isn't calculated, but taken as 0.1 eV. The transitions between bands are smeared by 0.1 eV, and their lifetimes, which would smooth peaks and dips, are left out.", "A reflectance is a flat surface's at normal incidence, and the colour is that of its mirror reflection in daylight. They and ε are means over polarisations. The film is free-standing and has that mean ε, and the sunlight is AM1.5G. The sphere is far smaller than the wavelength, and a value for a range is a mean over photon energy.", "These are the figures of the magnetic order that is given, and can change much with that order. The plasma energy and colour can be far off if the moments are false. Correlation, which makes the electrons of a narrow f band heavier, is left out, so the real plasma energies are probably lower. r²SCAN misplaces the f levels of Ce, so the transitions from or to them are unreliable.", "The remaining notes are on the crystal's structure and ground state.", "r²SCAN leaves the 4f electron of trivalent Ce at the Fermi level, which can make an insulator a metal. A partly filled 4f shell has several states in r²SCAN, and a calculation can end in one that is up to 0.1 eV per atom above the lowest.", "r²SCAN can give a metal moments that are too large, or that the real one lacks, and can choose the wrong order."], "caution": "Some of these results are doubtful; see the notes after them.", "structure": {"cell": {"a": 7.777, "c": 4.794}, "sites": [["Ce", "3f", 0.4262, 0, 0], ["Mg", "3g", 0.7584, 0, 0.5], ["Tl", "1a", 0, 0, 0], ["Tl", "2d", "1/3", "2/3", 0.5]], "relaxed_in": "r²SCAN", "starting_structure": "a measured one from the Crystallography Open Database"}, "values": {"unscreened_plasma_energy_of_free_electrons_eV": null, "polarisation_of_plasmon_and_onset": "none, as they are those of the mean ε", "lowest_plasmon_eV": null, "interband_onset_eV": null, "reflectance_percent": {"450 nm": 55, "550 nm": 60, "633 nm": 60, "650 nm": 60}, "permittivity_at_633_nm": {"ε1": -2.6, "ε2": 26}, "interband_ε2": {"0.5 eV": 19, "0.75 eV": 32, "1 eV": 40, "1.25 eV": 37, "1.5 eV": 36, "2 eV": 26, "3 eV": 11, "5 eV": 6.4}, "plasmonic_quality_−ε1/ε2_at_633_nm": 0.1, "colour_CIELAB": {"L*": 81, "a*": -1, "b*": 4, "C*": 4}, "sunlight_absorbed_by_an_opaque_piece_percent": 42, "daylight_through_a_10_nm_film_percent": 21, "width_of_hyperbolic_range_eV": 0.0, "absorption_of_a_small_sphere_in_water_um2_per_um3": {"400 to 700 nm": 17, "700 to 1350 nm": 3.5}, "mean_interband_ε2_from_800_to_2500_nm": 34}, "ground_state": {"method": "r²SCAN", "program": "dft", "energy_above_hull_meV_per_atom": 0, "magnetic_order": "antiferromagnetic"}, "notes_on_the_results": {"notes": ["In this method it is a semimetal, whose few free carriers depend on how the Fermi level is smeared. Their plasma energy comes out about 0.6 eV (0.4 across c and 0.9 along c), which is too rough to count as a value, and the plasmon gets none either.", "Up to 8 eV, the mean ε₂ of the transitions between bands has a local peak of 39 at 1.0 eV. It is already over 1 at 0.3 eV, the lowest energy that is looked at, so no onset is given.", "The absorption of a small sphere of it in water has no strong, clear peak between 0.5 and 5 eV, but rises to 88 μm² per μm³ by 5 eV. The sphere's plasmon needs ε₁ near −3.5 and a small ε₂.", "From 4.10 eV to 4.46 eV, ε₁ is negative for one polarisation and positive for another. But to count as hyperbolic it has to be larger in size than ε₂ in both, and no such range is 0.05 eV wide. Within that stretch it comes nearest at 4.28 eV, where ε is −2.6 + 8.0i across c and 0.81 + 9.4i along c.", "The remaining notes are on the crystal's structure and ground state.", "Spin–orbit coupling takes the ground state's density of states at the Fermi level from 0.06 to 0.09 per eV per atom."]}, "run_times": {"this_property": ["r²SCAN single point with independent-particle optics (18 atoms, 294 k-points, 209 empty bands, spin-polarised): 3.9 h on 16 vCPUs (AMD EPYC)."]}}